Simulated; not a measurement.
{"formula": "ZnMo2O4", "space_group": "P-1", "property": "Bader charges", "method": {"name": "r²SCAN+U (U = 2.7 eV on Mo), with Bader's analysis of the density", "program": "our DFT code", "known_error": "In our tests on over 100 crystals, our DFT code's and VASP's mean charges of an element differed by 0.01 e in the median, and by about 0.3 e at most, in perchlorates, where our DFT code's match a calculation with all the electrons."}, "notes": ["Sites are numbered by element in the order of the structure's list, and are given only where an element's atoms differ by 0.05 e or more.", "A Bader charge is not an oxidation state: in a salt it's usually smaller, and in an alloy it also counts how the atoms share the space.", "Our own script averages the atoms' charges, and gives any maximum of the density on a bond between two like atoms of a non-metal or metalloid to those atoms.", "The remaining notes are on the crystal's structure and ground state.", "The gap in r²SCAN+U may be too narrow, but a U on Mo or W can also open a gap in a crystal that is really a metal.", "r²SCAN+U can choose the wrong magnetic order, or give one to a crystal that really has none."], "caution": "The crystal's structure or ground state is in some doubt; see the notes after the results.", "values": {"mean_charges_e": {"Zn": 0.68, "Mo": 2.15, "O": -1.25}, "charges_of_unlike_sites_e": {"Mo1": 2.27, "Mo2": 2.04, "O1": -1.19, "O2": -1.29, "O3": -1.28, "O4": -1.22}, "mean_basin_volumes_Å3": {"Zn": 16.5, "Mo": 11.8, "O": 12.3}}, "structure": {"cell": {"a": 3.227, "b": 7.49, "c": 7.801, "alpha": 78.48, "beta": 79.42, "gamma": 78.02}, "sites": [["Zn", "2i", 0.1053, 0.4062, 0.3954], ["Mo", "2i", 0.1657, 0.0092, 0.691], ["Mo", "2i", 0.3576, 0.3181, 0.9644], ["O", "2i", 0.1314, 0.8255, 0.9044], ["O", "2i", 0.1791, 0.508, 0.146], ["O", "2i", 0.2203, 0.1328, 0.4184], ["O", "2i", 0.4608, 0.8517, 0.2336]], "relaxed_in": "r²SCAN+U (U = 2.7 eV on Mo)", "starting_structure": "a calculated one from the Materials Project"}, "ground_state": {"method": "r²SCAN+U", "program": "our DFT code", "energy_above_hull_meV_per_atom": 123, "magnetic_order": "antiferromagnetic"}, "notes_on_the_results": {"notes": ["The remaining notes are on the crystal's structure and ground state.", "The crystal's relaxation began in space group P1 with 14 atoms in the primitive cell, and ended within 0.03 Å of the higher symmetry of space group P-1.", "The crystal lies 123 meV per atom above another structure of this formula, one from the Materials Project in space group Fd-3m.", "A U works against bonds between atoms of Mo or W, and favours moments in their place: in our tests with r²SCAN, it removed the pairs of MoO₂'s measured structure, and took the real La₂Mo₂O₇ from 9 to 67 meV per atom above the hull. Here such atoms have moments and lie near enough to bond, so those moments, the structure and any gap may be false, and the crystal may seem more stable than it is."]}, "run_times": {"this_property": ["Our DFT code, r²SCAN+U single point with Bader charges (28 atoms, 128 k-points, spin-polarised): 63 s on 16 vCPUs (AMD EPYC)."]}}